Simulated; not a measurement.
{"material": "amorphous La₄₈Al₂₃Si₁₉Hf₁₀ oxide", "family": "amorphous high-κ oxides", "design": {"base": "La", "second": "Si", "second_percent": 19, "third": "Hf", "third_percent": 10, "fourth": "Al", "fourth_percent": 23, "nitrogen": 0}, "nominal_atomic_percent": {"Al": 8.7, "Hf": 3.78, "La": 18.15, "O": 62.19, "Si": 7.18}, "method": "One cell of this glass, which learned potentials quenched from the melt and DFT then relaxed. One cell's values scatter about the glass's. Springs kept the hot anions from pairing. So fast a quench leaves more disorder than a real glass has, and the composition may really crystallise or unmix. VASP then calculated the cells in r²SCAN+rVV10 at one k-point, without spin. A cell counts as relaxed if no force is over 0.15 eV/Å. A learned potential proposes how the ions follow a strain or a field, and directions in which it slides are pinned. That can leave one cell's modulus a fifth too high. The moduli are Voigt's averages, an upper bound. Neighbours are counted within 1.32 times the cation's usual distance to its three nearest anions, and their means are over the cations. The mean bond length averages each kind of bond's median. The formation energy is from the elements' crystals and molecules, whose runs had their own cutoff and k-meshes, with no correction. The electrons' responses are plain r²SCAN's. The spectrum is of independent electrons on a finer mesh, with the empty bands raised by HSE06's shift. Tauc's line is fitted where α is 30,000 to 200,000 per cm, and no gap is given where it ends well below the cells' lowest transitions. The index is at 633 nm, from ε∞ in a finite field, with that spectrum's dispersion.", "check_against_measurements": {"summary": "Against measurements on dense films and bulk glasses of oxides and oxynitrides, this method's mean error, and its root-mean-square error in a change, were: density 1% low and 5% (45 cases); Young's modulus 18% low and 21% (29 cases); index 1% high and 3% (34 cases); dielectric constant κ 3% low and 37% (76 cases); Tauc gap 13% low and 23% (31 cases, and 1 with no value). Over amorphous materials of all sorts, they were 1% high and 2% for 50 bond lengths, and 1% high and 13% for 53 coordination numbers. No formation energy or thermal conductivity was compared.", "properties": {"density": {"bar": "met", "least_change_taken_as_resolved": "12%"}, "Young's modulus": {"bar": "missed, with an error in a change of 21% (23% among films), against a bar of 11% and 64% for predicting no change", "least_change_taken_as_resolved": "26%"}, "refractive index": {"bar": "missed, with an error in a change of 4.1% among films, against a bar of 3.5% and 19% for predicting no change", "least_change_taken_as_resolved": "7%"}, "dielectric constant κ": {"bar": "missed, with an error in a change of 37% (45% among films), against a bar of 15% and 90% for predicting no change", "least_change_taken_as_resolved": "57%"}, "Tauc gap": {"bar": "missed, with an error in a change of 23%, against a bar of 9% and 39% for predicting no change", "least_change_taken_as_resolved": "26%"}, "mean bond length": {"bar": "missed, with an error in a change of 2.7% among films, against a bar of 2% and 22% for predicting no change", "least_change_taken_as_resolved": "4%"}, "mean coordination number": {"bar": "missed, with an error in a change of 13% (15% among films), against a bar of 10% and 69% for predicting no change", "least_change_taken_as_resolved": "17%"}}}, "known_limit": "In the comparison with measurements, five of nine films with much La or Zr had a calculated κ of 1.6 to 1.8 times the measured one, though two of LaLuO₃ had a third too little. So a rise in κ that comes from adding either may not be real.", "atoms_in_the_cell": {"Al": 9, "Hf": 3, "La": 19, "O": 62, "Si": 7}, "density_g_per_cm3": 5.317, "youngs_modulus_gpa": 90.894, "mean_coordination": 5.684, "mean_bond_length_angstrom": 2.222, "formation_energy_ev_per_atom": -3.527, "static_dielectric_constant": 16.356, "refractive_index": 1.886, "tauc_gap_ev": 5.87, "bulk_modulus_gpa": 87.141, "shear_modulus_gpa": 34.27, "electronic_dielectric_constant": 3.474, "hse06_gap_between_levels_at_gamma_ev": 5.541, "failures": [], "structure_from_the_learned_potential": {"cubic_cell_side_angstrom": 11.336, "positions_angstrom": {"Al": [[1.071, 8.544, 10.609], [3.396, 6.596, 10.309], [8.753, 8.388, 8.472], [11.301, 0.023, 5.364], [1.617, 2.508, 9.413], [2.969, 7.401, 7.35], [0.176, 2.738, 6.974], [1.167, 8.793, 6.069], [8.482, 1.352, 5.232]], "Hf": [[3.22, 10.212, 4.033], [5.088, 1.49, 4.681], [11.118, 11.01, 8.659]], "La": [[6.967, 2.081, 0.958], [0.874, 4.956, 0.982], [3.281, 0.054, 7.616], [3.983, 4.345, 6.661], [4.812, 8.798, 0.63], [1.143, 2.072, 3.41], [6.472, 2.293, 8.209], [5.794, 8.812, 6.467], [3.562, 1.131, 1.159], [9.657, 2.87, 10.113], [8.411, 6.623, 2.529], [8.686, 10.052, 11.31], [0.308, 8.914, 2.743], [0.365, 5.61, 8.268], [7.604, 4.498, 5.348], [8.127, 10.247, 3.387], [6.694, 5.797, 9.199], [4.32, 4.437, 2.846], [0.616, 5.688, 4.632]], "O": [[6.935, 0.626, 4.716], [0.086, 6.994, 10.55], [9.3, 10.028, 8.776], [4.592, 11.101, 10.793], [2.608, 4.511, 4.699], [5.522, 10.857, 8.301], [2.033, 8.671, 4.501], [0.535, 1.667, 5.667], [0.764, 9.371, 9.153], [1.178, 1.01, 1.131], [2.856, 9.115, 7.062], [10.267, 11.097, 1.89], [5.397, 3.544, 4.804], [7.162, 7.853, 8.018], [10.851, 3.996, 2.882], [9.353, 6.34, 4.832], [5.362, 1.958, 2.648], [1.538, 0.781, 9.038], [6.579, 9.497, 10.433], [2.405, 3.417, 2.003], [4.385, 6.82, 2.321], [9.742, 7.524, 7.266], [1.028, 10.964, 4.006], [3.498, 10.191, 2.092], [3.092, 2.508, 10.368], [5.08, 6.939, 10.429], [8.124, 8.623, 5.305], [0.516, 10.401, 6.733], [9.635, 5.754, 0.66], [4.423, 10.92, 5.511], [4.887, 8.694, 4.227], [0.509, 3.658, 10.212], [1.372, 7.041, 6.571], [4.501, 6.815, 6.825], [1.691, 3.316, 7.819], [9.148, 2.34, 3.934], [7.33, 11.169, 1.473], [3.258, 1.05, 3.78], [8.055, 4.269, 2.73], [10.575, 1.756, 8.146], [7.02, 0.751, 10.114], [9.342, 2.597, 1.194], [8.044, 2.416, 6.521], [10.865, 8.434, 5.119], [0.586, 9.768, 0.473], [6.587, 8.234, 2.32], [2.588, 6.473, 8.78], [10.547, 0.354, 10.657], [6.448, 4.575, 7.255], [4.515, 1.973, 6.741], [9.355, 8.625, 2.067], [0.657, 6.624, 2.538], [6.301, 6.297, 4.066], [5.002, 3.43, 0.492], [10.934, 4.325, 6.478], [9.631, 5.374, 9.413], [3.066, 5.072, 11.117], [4.727, 4.174, 9.203], [9.58, 11.328, 5.163], [2.62, 7.947, 11.126], [7.493, 3.503, 9.965], [8.88, 7.723, 10.188]], "Si": [[5.479, 7.483, 3.316], [0.017, 11.325, 0.723], [9.456, 7.765, 5.665], [9.843, 6.476, 10.591], [9.375, 3.313, 2.657], [5.934, 10.875, 9.883], [4.022, 3.825, 10.611]]}}, "structure_relaxed_by_dft": {"cubic_cell_side_angstrom": 11.289, "positions_angstrom": {"Al": [[1.044, 8.506, 10.544], [3.378, 6.569, 10.257], [8.708, 8.363, 8.438], [11.256, 0.011, 5.339], [1.581, 2.485, 9.378], [2.96, 7.363, 7.298], [0.152, 2.733, 6.924], [1.162, 8.767, 6.04], [8.462, 1.332, 5.238]], "Hf": [[3.218, 10.173, 4.01], [5.069, 1.486, 4.689], [11.043, 10.96, 8.606]], "La": [[6.943, 2.076, 0.972], [0.846, 4.914, 0.971], [3.279, 0.052, 7.641], [3.966, 4.341, 6.668], [4.798, 8.773, 0.625], [1.131, 2.06, 3.39], [6.473, 2.273, 8.171], [5.771, 8.78, 6.443], [3.552, 1.14, 1.147], [9.58, 2.834, 10.049], [8.443, 6.592, 2.525], [8.663, 9.99, 11.276], [0.342, 8.893, 2.708], [0.355, 5.582, 8.224], [7.608, 4.494, 5.347], [8.105, 10.217, 3.387], [6.688, 5.767, 9.2], [4.301, 4.421, 2.878], [0.615, 5.674, 4.603]], "O": [[6.907, 0.623, 4.742], [0.087, 6.938, 10.512], [9.22, 10.014, 8.728], [4.599, 11.092, 10.712], [2.575, 4.472, 4.683], [5.556, 10.83, 8.243], [2.049, 8.616, 4.485], [0.504, 1.665, 5.62], [0.71, 9.298, 9.078], [1.181, 1.016, 1.1], [2.866, 9.08, 7.053], [10.23, 11.089, 1.913], [5.378, 3.535, 4.825], [7.137, 7.792, 7.971], [10.808, 3.974, 2.903], [9.326, 6.324, 4.831], [5.358, 1.978, 2.662], [1.513, 0.754, 9.028], [6.571, 9.442, 10.377], [2.386, 3.407, 1.992], [4.344, 6.794, 2.336], [9.736, 7.526, 7.25], [1.044, 10.903, 3.999], [3.445, 10.15, 2.055], [3.068, 2.487, 10.312], [5.062, 6.908, 10.408], [8.079, 8.6, 5.294], [0.542, 10.371, 6.708], [9.548, 5.682, 0.631], [4.393, 10.883, 5.51], [4.928, 8.717, 4.161], [0.47, 3.634, 10.174], [1.352, 7.02, 6.547], [4.483, 6.784, 6.734], [1.66, 3.298, 7.785], [9.111, 2.257, 3.889], [7.271, 11.107, 1.479], [3.253, 1.049, 3.757], [8.018, 4.238, 2.746], [10.53, 1.732, 8.094], [7.062, 0.746, 10.075], [9.323, 2.593, 1.171], [8.063, 2.42, 6.516], [10.822, 8.438, 5.078], [0.528, 9.727, 0.438], [6.59, 8.152, 2.256], [2.607, 6.399, 8.71], [10.472, 0.369, 10.603], [6.455, 4.558, 7.254], [4.5, 1.962, 6.755], [9.336, 8.609, 2.063], [0.555, 6.601, 2.505], [6.29, 6.269, 4.069], [4.97, 3.414, 0.497], [10.862, 4.319, 6.433], [9.558, 5.356, 9.332], [3.023, 5.052, 11.066], [4.701, 4.165, 9.16], [9.534, 11.247, 5.187], [2.61, 7.941, 11.042], [7.429, 3.503, 9.967], [8.837, 7.695, 10.152]], "Si": [[5.484, 7.449, 3.29], [11.287, 0.01, 0.713], [9.426, 7.758, 5.651], [9.791, 6.434, 10.532], [9.339, 3.278, 2.651], [5.958, 10.836, 9.831], [3.989, 3.81, 10.565]]}}, "run_times": ["melt and quench on the learned potential PET-MAD-S 1.6 (with VASP's single points, to correct its pressure), 6 runs (98 to 100 atoms): 6,360 to 8,904 s each on 4 vCPUs (AMD EPYC).", "r²SCAN+rVV10 relaxation in VASP, 6 runs (98 to 100 atoms): 415 to 1,599 s each on 16 vCPUs (AMD EPYC, Intel Xeon).", "r²SCAN response to a field in VASP, 4 runs (98 to 100 atoms): 982 to 1,841 s each on 16 vCPUs (AMD EPYC, Intel Xeon).", "r²SCAN+rVV10 force constants in VASP, 4 runs (98 to 100 atoms): 721 to 1,273 s each on 16 vCPUs (AMD EPYC, Intel Xeon).", "r²SCAN+rVV10 elastic constants in VASP, 6 runs (98 to 100 atoms): 1,137 to 3,450 s each on 16 vCPUs (AMD EPYC, Intel Xeon).", "HSE06 levels in VASP, 4 runs (98 to 100 atoms): 229 to 399 s each on 16 vCPUs (AMD EPYC, Intel Xeon).", "r²SCAN optical spectrum in VASP, 4 runs (98 to 100 atoms): 582 to 848 s each on 16 vCPUs (AMD EPYC, Intel Xeon)."]}